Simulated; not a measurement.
{"formula": "AgZnGaTe3", "space_group": "Cm", "property": "point defect", "of": {"defect": "Zn on Ag's site"}, "method": {"name": "r²SCAN+rVV10 supercell at one k-point, searched from several starting structures in PBEsol, corrected for its size, and set against HSE06's band edges", "program": "VASP 6.6.1, with our DFT code for the band edges and the permittivity, and pydefect 0.10.1 for the correction", "known_error": "This sort of defect wasn't checked systematically, but donors' levels deeper than 0.1 eV were 0.4 eV from measured ones on average, and anion vacancies' 0.6 eV; formation energies were 0.5 eV off for Schottky and Frenkel pairs, nearly all in halides, and a like calculation of neutral oxygen vacancies was 0.8 eV off."}, "notes": ["Charges from +1 to −1 were calculated, in a supercell of 48 atoms whose images lie 10.7 Å apart. There, at one mean-value k-point, away from Γ, VASP relaxed eleven defect structures with PBEsol, and then, with r²SCAN+rVV10, the best at each charge that the defect held. A relaxation stops, often at its first step in the second functional, once it is predicted to gain under 4 meV more in the first or 8 meV in the second, and that gain is counted. One that runs out of steps may have up to 50 meV left. The size correction (after Kumagai and Oba) uses a static permittivity of 10.5 to 11.2 by axis, from our DFT code's perturbation theory with r²SCAN. That functional gives this crystal a direct gap of only 0.53 eV, so the permittivity is a rough one, from a coarse k-mesh that avoids the points of high symmetry.", "Only the nearest neighbours are listed, so longer bonds may be left out.", "The remaining notes are on the crystal's structure and ground state.", "r²SCAN+rVV10 puts Cu's and Ag's filled d levels too high, so such a compound's gap is typically 0.6 to 1.1 eV too narrow, and can close.", "With spin–orbit coupling a gap in r²SCAN+rVV10 is usually too narrow, so it needn't be nearer the real one than the gap without."], "caution": "Some of these results are doubtful; see the notes after them.", "values": {"host_band_gap_eV": 0.98, "stable_charges": [1, 0], "transition_levels": [{"charges": "+1/0", "above_valence_band_eV": 0.96, "below_conduction_band_eV": 0.01, "kind": "shallow donor"}], "formation_energy_with_fermi_level_at_valence_band_top_eV": {"+1": -0.02, "0": 0.94}, "formation_energy_with_fermi_level_in_mid_gap_eV": 0.46, "growth_for_these_energies": {"favours_the_defect": "most", "chemical_potentials_from_elements_at_0_K_eV": {"Zn": -0.72, "Ag": 0.0}, "in_equilibrium_with": ["the phases into which the crystal would decompose, in its place", "elemental Ag", "solid AgGaTe₂ from the Materials Project", "solid ZnGa₂Te₄ from the Materials Project"]}, "opposite_growth": {"chemical_potentials_from_elements_at_0_K_eV": {"Zn": -1.07, "Ag": -0.12}, "in_equilibrium_with": ["the phases into which the crystal would decompose, in its place", "elemental Te", "solid ZnTe from the Materials Project", "solid Ag₂Te from the Materials Project"], "adds_to_formation_energy_eV": 0.23}}, "structure": {"cell": {"a": 14.475, "b": 4.325, "c": 6.264, "beta": 115.54}, "sites": [["Ag", "2a", 0, 0, 0], ["Zn", "2a", 0.3327, 0, 0.3272], ["Ga", "2a", 0.6645, 0, 0.6748], ["Te", "2a", 0.1719, 0, 0.4286], ["Te", "2a", 0.4971, 0, 0.7254], ["Te", "2a", 0.8269, 0, 0.0819]], "relaxed_in": "r²SCAN+rVV10", "starting_structure": "a calculated one, made by putting other elements into a structure from the Materials Project or the Crystallography Open Database and relaxing it with the learned potential PET-OMat"}, "ground_state": {"method": "r²SCAN+rVV10", "program": "our DFT code", "energy_above_hull_meV_per_atom": 17, "magnetic_order": "none"}, "notes_on_the_results": {"notes": ["Aligned by the mean electrostatic potential, HSE06's valence-band top lies 0.27 eV below r²SCAN+rVV10's, and its conduction-band bottom 0.22 eV above r²SCAN+rVV10's, whose gap is 0.49 eV with the supercell's settings. These values leave out spin–orbit coupling, which narrows the ground state's gap by 0.11 eV. Unless it is said below, a deep level stays put while those edges move, so its depth changes by that edge's shift.", "The level (+1/0) is shallow: no deeper state of its electron was found by a search that began in PBEsol, and a hydrogen-like model with a calculated band mass of 0.12 free-electron masses binds it by roughly 0.014 eV.", "At a charge of +1, it has 4 Te at 2.65 to 2.73 Å, where Ag had 4 Te at 2.76 Å.", "These energies put the crystal 17 meV per atom above its competing phases of other formulas, which is within the functional's error, so it is taken as level with them, which narrows the chemical potentials' range or fixes them.", "With the Fermi level at the valence-band top, the formation energy is 2.85 eV at a charge of −1. By these runs that charge is never stable, and in a larger cell the defect may not keep it.", "With the Fermi level less than 0.02 eV above the valence-band top its energy is below zero, so it would form until it had pushed the Fermi level back."]}, "run_times": {"this_property": ["Our DFT code, r²SCAN single point, 2 runs (6 atoms): 7 s (48 k-points) and 25 s (192 k-points) on 4 vCPUs (Intel Xeon).", "Our DFT code, r²SCAN single point with band energies, 3 runs (6 atoms, 135 k-points): from 12 s (bands at 4 k-points) to 43 s (bands at 204 k-points) on 4 vCPUs (Intel Xeon 6975P-C), summing to 71 s.", "Our DFT code, HSE06 single point with band energies (6 atoms, 100 k-points, bands at 3 k-points): 87 s on 16 vCPUs (AMD EPYC).", "Our DFT code, HSE06 single point (6 atoms, 100 k-points): 37 s on 16 vCPUs (AMD EPYC 9R45).", "Our DFT code, r²SCAN DFPT permittivity and Born charges with their ground state (6 atoms, 48 k-points): 2.8 min on 4 vCPUs (AMD EPYC 9R45).", "Our DFT code, r²SCAN DFPT Γ-point phonons with their ground state (6 atoms, 48 k-points): 9.1 min on 4 vCPUs (AMD EPYC 9R45).", "pydefect, finite-size charge corrections, 17 runs: 2 to 3 s each on 4 vCPUs, summing to 37 s.", "Its runs, timed or not, include those on the perfect crystal, and any on an element, but not those behind its hull of competing phases."]}}